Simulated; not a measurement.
{"formula": "Tl3Cu3Ta2S8", "space_group": "C2", "property": "point defect", "of": {"defect": "Mn on Ta's site"}, "method": {"name": "r²SCAN+rVV10 supercell at one k-point, searched from several starting structures in PBEsol, corrected for its size, and set against HSE06's band edges", "program": "VASP 6.6.1, with our DFT code for the band edges and the permittivity, our DFT code for the search for higher spins, and pydefect 0.10.1 for the correction", "known_error": "Twenty-nine levels of Ti to Cu, nearly all in tetrahedral semiconductors, were 0.2 eV from measured ones on average, but both in gaps of over 3.5 eV were 0.8 too high; formation energies were 0.5 eV off for Schottky and Frenkel pairs, nearly all in halides, and a like calculation of neutral oxygen vacancies was 0.8 eV off."}, "notes": ["Charges from +2 to −4 were calculated, in a supercell of 64 atoms whose images lie 11.7 Å apart. There, at one mean-value k-point, away from Γ, VASP relaxed 42 defect structures with PBEsol, and then, with r²SCAN+rVV10, the best at each charge that the defect held. A relaxation stops, often at its first step in the second functional, once it is predicted to gain under 4 meV more in the first or 8 meV in the second, and that gain is counted. One that runs out of steps may have up to 50 meV left. The size correction (after Kumagai and Oba) uses a static permittivity of 13.4 to 18.8 by axis.", "Where Mn has a partly filled d or f shell, its levels are less sure, since r²SCAN misplaces such a shell.", "The remaining notes are on the crystal's structure and ground state.", "r²SCAN+rVV10 puts Cu's and Ag's filled d levels too high, so such a compound's gap is typically 0.6 to 1.1 eV too narrow, and can close.", "With spin–orbit coupling a gap in r²SCAN+rVV10 is usually too narrow, so it needn't be nearer the real one than the gap without."], "caution": "Some of these results are doubtful; see the notes after them.", "structure": {"cell": {"a": 19.234, "b": 5.514, "c": 7.237, "beta": 96.31}, "sites": [["Tl", "2a", 0, 0, 0], ["Tl", "4c", 0.1785, 0.5091, 0.2071], ["Cu", "2b", 0, 0.747, 0.5], ["Cu", "4c", 0.1263, 0.2452, 0.6808], ["Ta", "4c", 0.1317, 0.7449, 0.6911], ["S", "4c", 0.0383, 0.5094, 0.7564], ["S", "4c", 0.0945, 0.9798, 0.436], ["S", "4c", 0.1663, 1.0016, 0.9319], ["S", "4c", 0.2191, 0.4918, 0.6293]], "relaxed_in": "r²SCAN+rVV10", "starting_structure": "a calculated one from the Materials Project"}, "values": {"host_band_gap_eV": 2.62, "stable_charges": null, "transition_levels": [{"charges": "+2/0", "above_valence_band_eV": null, "below_conduction_band_eV": null}, {"charges": "0/-1", "above_valence_band_eV": 1.28, "below_conduction_band_eV": 1.34}, {"charges": "-1/-2", "above_valence_band_eV": 1.54, "below_conduction_band_eV": 1.08}, {"charges": "-2/-3", "above_valence_band_eV": 1.74, "below_conduction_band_eV": 0.88}], "formation_energy_with_fermi_level_at_valence_band_top_eV": {"+2": null, "0": 0.74, "-1": 2.02, "-2": 3.56, "-3": 5.3}, "formation_energy_with_fermi_level_in_mid_gap_eV": 0.71, "growth_for_these_energies": {"favours_the_defect": "most", "chemical_potentials_from_elements_at_0_K_eV": {"Mn": -2.35, "Ta": -3.98}, "in_equilibrium_with": ["solid Tl₃TaS₄ from the Materials Project", "solid CuMn₂S₄ (structure by analogy)", "solid TlCu₂S₃ from Alexandria", "solid TlCu₂S₂ from the Materials Project"]}, "unpaired_electrons": {"+2": null, "0": 2, "-1": 3, "-2": 4, "-3": 5}, "capture_of_a_carrier": {"charge_before": 0, "captures": "electron", "zero_phonon_line_eV": 1.34, "relaxation_energy_eV": 0.47, "mean_phonon_energy_meV": 37, "huang_rhys_factor": null, "classical_barrier_to_nonradiative_capture_eV": 0.4, "emission_peak_if_radiative_eV": 0.87, "emission_width_at_300_K_eV": 0.4}}, "ground_state": {"method": "r²SCAN+rVV10", "program": "our DFT code", "energy_above_hull_meV_per_atom": 0, "magnetic_order": "none"}, "notes_on_the_results": {"notes": ["Aligned by the mean electrostatic potential, HSE06's valence-band top lies 0.49 eV below r²SCAN+rVV10's, and its conduction-band bottom 0.17 eV above r²SCAN+rVV10's, whose gap is 1.96 eV with the supercell's settings. These values leave out spin–orbit coupling, which narrows the ground state's gap by 0.22 eV. Unless it is said below, a deep level stays put while those edges move, so its depth changes by that edge's shift.", "The level (+2/0) isn't settled: at a charge of +1, its electron might trap itself in so polar a crystal, and no distortion that would trap it was calculated. The charge of 0 may not be stable at all, since the state at a charge of +1 may lie lower.", "At a charge of +2, it has 4 S at 2.05 to 2.12 Å and 3 Cu at 2.60 Å, where Ta had 4 S at 2.27 to 2.31 Å and 3 Cu at 2.76 Å. At a charge of 0, with two unpaired electrons and 87% of the atoms' spin on one Mn, it has 4 S at 2.12 to 2.16 Å and 3 Cu at 2.68 to 2.71 Å, where Ta had 4 S at 2.27 to 2.31 Å and 3 Cu at 2.76 Å. At a charge of −1, with three unpaired electrons and 92% of the atoms' spin on one Mn, it has 4 S at 2.18 to 2.25 Å and 3 Cu at 2.62 to 2.73 Å, where Ta had 4 S at 2.27 to 2.31 Å and 3 Cu at 2.76 Å. At a charge of −2, with four unpaired electrons and 93% of the atoms' spin on one Mn, it has 4 S at 2.27 to 2.33 Å and 3 Cu at 2.64 to 2.76 Å, where Ta had 4 S at 2.27 to 2.31 Å and 3 Cu at 2.76 Å. At a charge of −3, with five unpaired electrons and 92% of the atoms' spin on one Mn, it has 4 S at 2.35 to 2.43 Å and 3 Cu at 2.69 to 2.75 Å, where Ta had 4 S at 2.27 to 2.31 Å and 3 Cu at 2.76 Å.", "Where a closed shell's last filled and first empty orbitals lay close in energy and were at least partly localised, our DFT code relaxed it in r²SCAN+rVV10 both without spin and as a triplet. For the charge of +2, where they lay 0.18 eV apart, the triplet puts a hole into the valence band, and so isn't counted as a state of the defect; its total energy is 0.32 eV lower than the closed shell's. With the true, wider gap the defect might hold such a triplet, so the spin at +2 is unsure in r²SCAN+rVV10. No state with opposed spins and no net moment was sought.", "At a charge of 0 the defect can capture an electron from the conduction-band bottom, which frees 1.34 eV. The atoms then move, by 6.3 amu^½ Å in mass-weighted distance, and give 0.47 eV to phonons, so the emission peaks at 0.87 eV. Of that relaxation, 0.16 eV is the correction for the cell's size, mostly for the ions' polarisation beyond it. The motion and its forces are only those within the cell. By the forces that set off that motion, the phonons' mean energy is 37 meV, and so the Huang–Rhys factor is 13. That makes the band 0.31 eV wide at half its height in the cold, and 0.40 eV at 300 K. The two states' parabolas cross 0.40 eV up, which is the classical barrier to capture without light. Any error in HSE06's gap passes into these energies. Stiff modes rule the phonons' mean energy, and far softer ones the atoms' motion, so that Huang–Rhys factor can't be trusted. This isn't the light of a transition within Mn's own d or f shells, which wasn't calculated. In our tests in GaN, this method's emission peaks were 0.15 to 0.9 eV too low.", "This method gives each carrier all of its band edge's move from r²SCAN to HSE06, or none of it, though a carrier may really take a part. Carriers that several atoms near the defect share are given none, which may leave the calculated state too low at a charge of +2, 0, −1 and −2. So the energy at a charge of +2 turns on that, and isn't settled. That leaves the list of stable charges and the level (+2/0) unsettled.", "These further numbers aren't settled. A state at a charge of +1 isn't counted, since some of the charge is in a band. If it is counted, then by r²SCAN+rVV10's own states, at +2, +1, 0, −1, −2, −3 and −4, the metastable (+2/+1) lies 0.26 eV above the valence-band top. A carrier in a wide orbital is counted from its band edge there, and moves with it from r²SCAN to HSE06. The energy of so spread a hole depends on the cell. At its one k-point, the perfect crystal's highest filled level lies 0.06 eV below the valence-band top.", "A charge of +1 may be stable too, since there is only a bound on its energy.", "These numbers aren't settled, and are only for information. The charges that came out stable are +2, 0, −1, −2 and −3. With the Fermi level at the valence-band top, the formation energy came out at 0.54 eV at a charge of +2. Counted from the valence-band top, the runs put the level (+2/0) at 0.10 eV.", "Elemental Mn is taken as antiferromagnetic, body-centred cubic δ-Mn. That came out below α-Mn, the real form at room temperature, in the collinear magnetic orders that we calculated. With the Fermi level less than 0.85 eV below the conduction-band bottom its energy is below zero, so it would form until it had pushed the Fermi level back.", "The charge −2 is stable by only 0.10 eV, which is within this method's error, so it may not be stable at all. Only the nearest neighbours are listed, so longer bonds may be left out. In such a compound of Tl, HSE06's gap may be too wide as well as too narrow, and the levels' depths err with it. The edges' error also passes into the formation energies of charged states, and of those with a shallow or localised carrier."]}, "run_times": {"this_property": ["Our DFT code, r²SCAN single point (16 atoms, 30 k-points): 19 s on 4 vCPUs (AMD EPYC).", "Our DFT code, r²SCAN single point (16 atoms, 135 k-points): 12 s on 16 vCPUs (AMD EPYC).", "Our DFT code, r²SCAN single point with band energies, 2 runs (16 atoms, 30 k-points): 11 s (bands at 27 k-points) and 27 s (bands at 79 k-points) on 16 vCPUs (AMD EPYC).", "Our DFT code, HSE06 single point with band energies (16 atoms, 30 k-points, bands at 2 k-points): 3.1 min on 16 vCPUs (Intel Xeon).", "Our DFT code, r²SCAN single point with band energies (16 atoms, 48 k-points, bands at 4 k-points): 36 s on 4 vCPUs (Intel Xeon).", "Our DFT code, r²SCAN DFPT Γ-point phonons, permittivity and Born charges with their ground state (16 atoms, 48 k-points, further k-points of its own for the field's response): 2.4 min on 16 vCPUs (Intel Xeon).", "Our DFT code, r²SCAN DFPT Γ-point phonons with their ground state (16 atoms, 162 k-points): 4.1 min on 16 vCPUs (Intel Xeon).", "pydefect, finite-size charge corrections, 45 runs: 1 to 4 s each on 4 vCPUs, summing to 1.9 min.", "Our DFT code, r²SCAN+rVV10 relaxation of a supercell's atoms, to compare its spins, 2 runs (64 atoms, 1 k-point): 1.9 min (1 step) and 22 min (spin-polarised, 6 steps) on 4 vCPUs (Intel Xeon).", "Its runs, timed or not, include those on the perfect crystal, and any on an element, but not those behind its hull of competing phases."]}}